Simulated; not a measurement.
{"formula": "MnGaSe3", "space_group": "Pnma", "property": "Bader charges", "method": {"name": "r²SCAN, with Bader's analysis of the density", "program": "our DFT code", "known_error": "In our tests on over 100 crystals, our DFT code's and VASP's mean charges of an element differed by 0.01 e in the median, and by about 0.3 e at most, in perchlorates, where our DFT code's match a calculation with all the electrons."}, "notes": ["Sites are numbered by element in the order of the structure's list, and are given only where an element's atoms differ by 0.05 e or more.", "A Bader charge is not an oxidation state: in a salt it's usually smaller, and in an alloy it also counts how the atoms share the space.", "Our own script averages the atoms' charges, and gives any maximum of the density on a bond between two like atoms of a non-metal or metalloid to those atoms.", "Electrons between the atoms, as in an electride, count as an atom's unless the density has a maximum there.", "The remaining notes are on the crystal's structure and ground state.", "Without a U, r²SCAN can turn an insulating sulfide or selenide with moments into a metal, as r²SCAN did GaV₄S₈ in our tests, though most such metals had no gap in HSE06 either.", "r²SCAN can give a metal moments that are too large, or that the real one lacks, and can choose the wrong order."], "caution": "The crystal's structure or ground state is in some doubt; see the notes after the results.", "values": {"mean_charges_e": {"Mn": 1.2, "Ga": 1.06, "Se": -0.75}, "charges_of_unlike_sites_e": {"Se1": -0.8, "Se2": -0.73, "Se3": -0.73}, "mean_basin_volumes_Å3": {"Mn": 11.5, "Ga": 14.5, "Se": 31.9}}, "structure": {"cell": {"a": 10.277, "b": 3.768, "c": 12.683}, "sites": [["Mn", "4c", 0.0983, 0.25, 0.1166], ["Ga", "4c", 0.2687, 0.25, 0.7976], ["Se", "4c", 0.0766, 0.25, 0.9063], ["Se", "4c", 0.0875, 0.25, 0.3247], ["Se", "4c", 0.2318, 0.25, 0.6102]], "relaxed_in": "r²SCAN", "starting_structure": "a calculated one from the Alexandria database"}, "ground_state": {"method": "r²SCAN", "program": "our DFT code", "energy_above_hull_meV_per_atom": 32, "magnetic_order": "ferromagnetic", "kind_of_order_is_decided_in_this_method": false}, "notes_on_the_results": {"notes": ["The remaining notes are on the crystal's structure and ground state.", "Started from a learned potential's guess instead, DFT relaxes the crystal into another form, with space group Pnma and 25.40 Å³ per atom, which is 4 meV per atom lower."]}, "run_times": {"this_property": ["Our DFT code, r²SCAN single point with Bader charges (20 atoms, 176 k-points, spin-polarised): 1.8 min on 16 vCPUs (AMD EPYC)."]}}